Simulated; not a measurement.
{"formula": "FeV(PO4)2F2", "space_group": "P-1", "property": "infrared spectrum", "method": {"name": "r²SCAN+U (U = 2.5 eV on Fe and 1 eV on V), from the harmonic vibrations at Γ and the Born charges, with those charges from Berry phases, and with the electronic permittivity in HSE06", "program": "dft", "known_error": "In our tests of r²SCAN on 200 measured infrared and Raman lines of 41 crystals, half of the frequencies were within 1.6% and nine in ten within 7%, soft ones worst, but no intensity was compared with a measurement; none of those tests was on a magnet."}, "notes": ["In our tests HSE06's electronic permittivity was 5% below the measured one in MnO, and 7 to 25% below PBEsol+U's in four oxides.", "By symmetry, the optical modes are 18Ag, seen in Raman spectra alone; and 21Au, seen in infrared spectra alone.", "Only a few kinds of bond are examined in naming a mode's motion, so it may also stretch others.", "The lines are at their harmonic, transverse frequencies. Stability away from Γ wasn't calculated. Intensities are areas, averaged over directions and for a mole of the formula as it's written. A relative one has the largest as 100, and is null where symmetry forbids the line. Only the main shares of the kinetic energy are given.", "The remaining notes are on the crystal's structure and ground state.", "In our tests on oxides, the gap in r²SCAN with a U missed measured ones by 0.5 eV on average, and was about as often too wide as too narrow.", "r²SCAN+U can choose the wrong magnetic order, or give one to a crystal that really has none."], "caution": "The crystal's structure or ground state is in some doubt; see the notes after the results.", "values": {"infrared_active_lines": 21, "strongest_line_cm-1": 824, "its_intensity_km_per_mol": 5052, "total_intensity_km_per_mol": 22267, "highest_polar_longitudinal_frequency_cm-1": 1241, "lines": [{"frequency_cm-1": 116, "symmetry": "Au", "relative_intensity": 2, "raman_active": false, "kinetic_energy": "Fe 42%, O 30%, V 20%"}, {"frequency_cm-1": 123, "symmetry": "Ag", "relative_intensity": null, "raman_active": true, "kinetic_energy": "O 52%, F 29%, P 20%", "motion": "shifts PO₄ groups"}, {"frequency_cm-1": 129, "symmetry": "Ag", "relative_intensity": null, "raman_active": true, "kinetic_energy": "O 87%", "motion": "turns PO₄ groups"}, {"frequency_cm-1": 152, "symmetry": "Ag", "relative_intensity": null, "raman_active": true, "kinetic_energy": "O 86%", "motion": "turns PO₄ groups"}, {"frequency_cm-1": 157, "symmetry": "Au", "relative_intensity": 4, "raman_active": false, "kinetic_energy": "O 45%, Fe 34%"}, {"frequency_cm-1": 177, "symmetry": "Au", "relative_intensity": 3, "raman_active": false, "kinetic_energy": "O 74%", "motion": "turns PO₄ groups"}, {"frequency_cm-1": 220, "symmetry": "Ag", "relative_intensity": null, "raman_active": true, "kinetic_energy": "O 68%, F 29%", "motion": "turns PO₄ groups"}, {"frequency_cm-1": 224, "symmetry": "Au", "relative_intensity": 31, "raman_active": false, "kinetic_energy": "O 41%, F 18%, Fe 17%"}, {"frequency_cm-1": 239, "symmetry": "Au", "relative_intensity": 5, "raman_active": false, "kinetic_energy": "F 68%, O 15%"}, {"frequency_cm-1": 250, "symmetry": "Au", "relative_intensity": 18, "raman_active": false, "kinetic_energy": "O 48%, F 24%, V 17%"}, {"frequency_cm-1": 260, "symmetry": "Au", "relative_intensity": 16, "raman_active": false, "kinetic_energy": "Fe 35%, O 31%, F 17%"}, {"frequency_cm-1": 266, "symmetry": "Ag", "relative_intensity": null, "raman_active": true, "kinetic_energy": "F 61%, O 31%"}, {"frequency_cm-1": 293, "symmetry": "Au", "relative_intensity": 44, "raman_active": false, "kinetic_energy": "O 51%, V 22%, Fe 19%"}, {"frequency_cm-1": 294, "symmetry": "Ag", "relative_intensity": null, "raman_active": true, "kinetic_energy": "O 60%, F 28%"}, {"frequency_cm-1": 316, "symmetry": "Ag", "relative_intensity": null, "raman_active": true, "kinetic_energy": "O 56%, F 28%, P 16%"}, {"frequency_cm-1": 329, "symmetry": "Au", "relative_intensity": 21, "raman_active": false, "kinetic_energy": "O 46%, Fe 19%, F 18%"}, {"frequency_cm-1": 337, "symmetry": "Au", "relative_intensity": 9, "raman_active": false, "kinetic_energy": "O 63%, F 19%"}, {"frequency_cm-1": 368, "symmetry": "Ag", "relative_intensity": null, "raman_active": true, "kinetic_energy": "O 74%", "motion": "shifts PO₄ groups"}, {"frequency_cm-1": 388, "symmetry": "Au", "relative_intensity": 11, "raman_active": false, "kinetic_energy": "O 50%, V 23%"}, {"frequency_cm-1": 413, "symmetry": "Ag", "relative_intensity": null, "raman_active": true, "kinetic_energy": "O 87%", "motion": "bends PO₄ groups"}, {"frequency_cm-1": 435, "symmetry": "Ag", "relative_intensity": null, "raman_active": true, "kinetic_energy": "O 90%", "motion": "bends PO₄ groups"}, {"frequency_cm-1": 436, "symmetry": "Au", "relative_intensity": 1, "raman_active": false, "kinetic_energy": "O 60%, V 18%, F 17%"}, {"frequency_cm-1": 460, "symmetry": "Au", "relative_intensity": 18, "raman_active": false, "kinetic_energy": "O 77%", "motion": "bends PO₄ groups"}, {"frequency_cm-1": 492, "symmetry": "Ag", "relative_intensity": null, "raman_active": true, "kinetic_energy": "F 81%", "motion": "stretches V–F"}, {"frequency_cm-1": 515, "symmetry": "Au", "relative_intensity": 14, "raman_active": false, "kinetic_energy": "F 47%, V 41%", "motion": "stretches V–F"}, {"frequency_cm-1": 539, "symmetry": "Au", "relative_intensity": 6, "raman_active": false, "kinetic_energy": "O 56%, P 29%", "motion": "bends PO₄ groups"}, {"frequency_cm-1": 543, "symmetry": "Ag", "relative_intensity": null, "raman_active": true, "kinetic_energy": "O 75%, P 22%", "motion": "bends PO₄ groups"}, {"frequency_cm-1": 586, "symmetry": "Ag", "relative_intensity": null, "raman_active": true, "kinetic_energy": "O 61%, P 38%", "motion": "bends PO₄ groups"}, {"frequency_cm-1": 602, "symmetry": "Au", "relative_intensity": 3, "raman_active": false, "kinetic_energy": "O 56%, P 26%, V 16%", "motion": "bends PO₄ groups"}, {"frequency_cm-1": 605, "symmetry": "Ag", "relative_intensity": null, "raman_active": true, "kinetic_energy": "O 61%, P 33%", "motion": "bends PO₄ groups"}, {"frequency_cm-1": 650, "symmetry": "Au", "relative_intensity": 6, "raman_active": false, "kinetic_energy": "O 58%, P 24%, V 17%", "motion": "bends PO₄ groups"}, {"frequency_cm-1": 824, "symmetry": "Au", "relative_intensity": 100, "raman_active": false, "kinetic_energy": "O 59%, P 36%", "motion": "stretches P–O antisymmetrically"}, {"frequency_cm-1": 856, "symmetry": "Ag", "relative_intensity": null, "raman_active": true, "kinetic_energy": "O 73%, P 27%", "motion": "stretches P–O antisymmetrically"}, {"frequency_cm-1": 952, "symmetry": "Au", "relative_intensity": 60, "raman_active": false, "kinetic_energy": "O 76%, P 23%", "motion": "stretches P–O antisymmetrically"}, {"frequency_cm-1": 1042, "symmetry": "Ag", "relative_intensity": null, "raman_active": true, "kinetic_energy": "O 97%", "motion": "stretches P–O"}, {"frequency_cm-1": 1065, "symmetry": "Au", "relative_intensity": 13, "raman_active": false, "kinetic_energy": "O 87%", "motion": "stretches P–O"}, {"frequency_cm-1": 1109, "symmetry": "Ag", "relative_intensity": null, "raman_active": true, "kinetic_energy": "O 60%, P 39%", "motion": "stretches P–O antisymmetrically"}, {"frequency_cm-1": 1117, "symmetry": "Au", "relative_intensity": 55, "raman_active": false, "kinetic_energy": "O 58%, P 42%", "motion": "stretches P–O antisymmetrically"}, {"frequency_cm-1": 1121, "symmetry": "Ag", "relative_intensity": null, "raman_active": true, "kinetic_energy": "O 67%, P 32%", "motion": "stretches P–O antisymmetrically"}]}, "structure": {"cell": {"a": 5.028, "b": 5.189, "c": 7.253, "alpha": 109.95, "beta": 107.28, "gamma": 93.64}, "sites": [["Fe", "1a", 0, 0, 0], ["V", "1h", 0.5, 0.5, 0.5], ["P", "2i", 0.0827, 0.3745, 0.746], ["O", "2i", 0.1458, 0.1431, 0.824], ["O", "2i", 0.1624, 0.664, 0.9136], ["O", "2i", 0.2389, 0.6834, 0.3847], ["O", "2i", 0.2453, 0.3637, 0.5914], ["F", "2i", 0.3639, 0.1929, 0.2497]], "relaxed_in": "r²SCAN+U (U = 2.5 eV on Fe and 1 eV on V)", "starting_structure": "a calculated one from the Materials Project"}, "ground_state": {"method": "r²SCAN+U", "program": "dft", "energy_above_hull_meV_per_atom": 46, "magnetic_order": "antiferromagnetic"}, "notes_on_the_results": {"notes": ["The Born charges, as means over directions and each element's atoms, are 4.29 for Fe, 6.55 for V, 5.16 for P, −2.30 for O and −1.37 for F. A line's dipole needn't follow from the mean Born charges, since their principal values run from 2.89 to 5.14 for Fe, from 4.50 to 9.05 for V, from 3.55 to 6.60 for P, from −6.02 to −0.79 for O and from −2.88 to −0.58 for F.", "The remaining notes are on the crystal's structure and ground state.", "Started from a learned potential's guess instead, DFT relaxes the crystal into another form, with space group P-1 and 11.62 Å³ per atom, which is 5 meV per atom lower."]}, "run_times": {"this_property": ["r²SCAN+U finite-difference Γ-point phonons with their ground state (28 atoms, 48 k-points, spin-polarised): 19 min on 16 vCPUs (Intel Xeon).", "r²SCAN+U single point with Berry-phase polarisation, 43 runs (28 atoms, 80 k-points, spin-polarised): 27 s to 1.9 min each on 16 vCPUs, summing to 35 min.", "HSE06 single point (28 atoms, 3×3×3 k-mesh, spin-polarised): 73 s on 16 vCPUs (Intel Xeon).", "HSE06 DFPT permittivity and Born charges with their ground state (28 atoms, 3×3×3 k-mesh, further k-points of its own for the field's response, spin-polarised): 37 min on 32 vCPUs (Intel Xeon).", "Together these used 35 vCPU-hours."]}}